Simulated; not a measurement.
{"formula": "K3LiCr2O8", "space_group": "P-3m1", "property": "spin–orbit splittings at the band edges", "method": {"name": "r²SCAN with spin–orbit coupling", "program": "dft", "known_error": "In our tests on 11 semiconductors with no atom heavier than tellurium, r²SCAN's split-off energies were typically 5% under the measured ones (in Carrier and Wei, arXiv:cond-mat/0403409), while its gaps are usually too narrow, and its spin splittings have had only one test against measurement (Sakano et al., arXiv:1205.3005)."}, "notes": ["The bands, and so the gap, were made self-consistent with spin–orbit coupling, with no atom moved.", "The crystal has an inversion, which with time reversal keeps every level twofold, so no band's spins are split.", "Coordinates of k are in the reciprocal axes of the conventional cell.", "The remaining notes are on the crystal's structure and ground state.", "In a chromate or an alkali metal's vanadate, the gap in r²SCAN can be too wide, as four were by 15 to 23% in our tests."], "structure": {"cell": {"a": 5.669, "c": 7.371}, "sites": [["K", "1a", 0, 0, 0], ["K", "2d", "1/3", "2/3", 0.3365], ["Li", "1b", 0, 0, 0.5], ["Cr", "2d", "1/3", "2/3", 0.764], ["O", "2d", "1/3", "2/3", 0.9838], ["O", "6i", 0.1762, 0.8238, 0.685]], "relaxed_in": "r²SCAN", "starting_structure": "a calculated one, made by putting other elements into a structure from the Materials Project or the Crystallography Open Database and relaxing it with the learned potential PET-OMat"}, "values": {"r²SCAN_gap_without_the_coupling_eV": 3.24, "r²SCAN_gap_with_the_coupling_eV": 3.24, "valence_top_at": "Γ", "conduction_bottom_at": "near k = (0.42, 0, 0.17)", "valence_spin_splitting_meV": 0, "valence_spin_splitting_coefficient_α_eV_Å": 0, "conduction_spin_splitting_meV": 0, "conduction_spin_splitting_coefficient_α_eV_Å": 0}, "ground_state": {"method": "r²SCAN", "program": "dft", "energy_above_hull_meV_per_atom": 7, "magnetic_order": "none"}, "notes_on_the_results": {"notes": ["Without the coupling, neither edge is a threefold level that lies clear of the other bands, so no split-off energy is given."]}, "run_times": {"this_property": ["r²SCAN+SOC single point with band energies (14 atoms, 48 k-points, with a search for the band edges over many further k-points): 8 s on 16 vCPUs (Intel Xeon)."]}}